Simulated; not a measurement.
{"formula": "Cu3MgFe4O12", "space_group": "Im-3", "property": "relaxed structure and formation energy", "method": {"name": "r²SCAN+U (U = 2.5 eV on Fe)", "program": "dft", "known_error": "On oxides and halides with a U in our tests, it missed measured formation enthalpies by 0.03 eV per atom and volumes by 1% on average. Its competing phases and elements may have used any of our builds. Put on one zero, their energies agreed within 0.13 meV per atom in nine of ten, but about one magnetic run in fifty ended in another state."}, "notes": ["A learned potential took the relaxation's first steps, and DFT finished it. No distortion of lower symmetry was looked for, except any that an order of spins or orbitals brings, so the crystal may be unstable against one.", "The hull is built from a list of measured and predicted phases of these elements, in the same method. Most of those were relaxed by a learned potential and then loosely by DFT, which in a few left the potential's cell as it was.", "The energies of the metals with a U, and of O₂, F₂ and Cl₂, each have a shift that is fitted to measured formation enthalpies.", "The states at the Fermi level are averaged over about 0.1 eV.", "The formation energy is relative to fcc Cu, hcp Mg, Fe's fitted energy and O₂'s fitted energy.", "Our list of phases has no other structure of this formula, so none was compared.", "r²SCAN binds monovalent Cu in oxides too weakly against divalent Cu and the metal, by about 0.1 eV for each Cu atom in our test against measurement. So it makes Cu₂O unstable against CuO and Cu, though the real one is stable.", "r²SCAN+U can choose the wrong magnetic order, or give one to a crystal that really has none."], "caution": "Some of these results are doubtful; see the notes after them.", "structure": {"cell": {"a": 7.307}, "sites": [["Cu", "6b", 0, 0.5, 0.5], ["Mg", "2a", 0, 0, 0], ["Fe", "8c", 0.25, 0.25, 0.25], ["O", "24g", 0, 0.1672, 0.3105]], "relaxed_in": "r²SCAN+U (U = 2.5 eV on Fe)", "before_relaxation": {"source": "a calculated one from the Alexandria database", "space_group": "Im-3", "cell": {"a": 7.402}, "sites": [["Cu", "6b", 0, 0.5, 0.5], ["Mg", "2a", 0, 0, 0], ["Fe", "8c", 0.25, 0.25, 0.25], ["O", "24g", 0, 0.167, 0.3103]]}}, "values": {"formation_energy_eV_per_atom": -1.32, "energy_above_hull_meV_per_atom": 108, "band_gap_eV": 0.0, "states_at_fermi_level_per_eV_per_atom": 0.19, "unenhanced_sommerfeld_coefficient_mJ_per_K2_per_mol_of_atoms": 0.46, "density_g_per_cm3": 5.37, "volume_Å3_per_atom": 9.75, "magnetic_order": "antiferromagnetic", "kind_of_order_is_decided_in_this_method": true, "net_moment_μB_per_formula_unit": 0.0, "dimensions_of_bonding": 3, "is_polar": false, "nearest_neighbours_Å": {"Cu–O": 1.85, "Fe–O": 1.97, "Mg–O": 2.58}, "neighbours": {"Cu": "4 O at 1.85 Å [CuO₄ square, angles 83 to 97°]", "Mg": "12 O at 2.58 Å [MgO₁₂ icosahedron]", "Fe": "6 O at 1.97 Å [FeO₆ octahedron]", "O": "1 Cu at 1.85 Å, 2 Fe at 1.97 Å and 1 Mg at 2.58 Å"}, "shortest_distances_of_other_pairs_Å": {"Cu–Fe": 3.16, "Mg–Fe": 3.16, "Cu–Cu": 3.65, "Cu–Mg": 3.65, "Fe–Fe": 3.65}, "lowest_mixture_of_other_formulas": [{"formula": "Cu3O4", "space_group": "P2_1/c", "share_of_atoms": 0.35, "formation_energy_eV_per_atom": -0.753, "structure_is_by_analogy": true}, {"formula": "MgFe2O4", "space_group": "P4_122", "share_of_atoms": 0.35, "formation_energy_eV_per_atom": -2.111, "structure_is_from": "the Materials Project"}, {"formula": "Fe2O3", "space_group": "R-3c", "share_of_atoms": 0.25, "formation_energy_eV_per_atom": -1.703, "structure_is_from": "the Materials Project"}, {"formula": "O2", "share_of_atoms": 0.05}], "energy_above_that_mixture_meV_per_atom": 108}, "notes_on_the_results": {"notes": ["Through its 4 O, Cu shares edges with 2 Mg, and corners with 8 Fe. Through its 12 O, Mg shares faces with 8 Fe, and edges with 6 Cu. Through its 6 O, Fe shares faces with 2 Mg, and corners with 6 Cu and 6 Fe (Fe–O–Fe 135°).", "In its magnetic order, a distortion strains the crystal by up to 0.7% and shifts atoms by up to 0.01 Å, which is averaged out in the structure that is given.", "Occupations of the d shells' natural orbitals, out of 1 for each spin, with U = 2.5 eV on Fe: Fe, majority 1.00, 0.99 × 2, 0.98, 0.93 and minority 0.29, 0.27, 0.12, 0.10, 0.09.", "The electrons with a U may settle in several states, and this is the lowest that a search found in this cell.", "The crystal comes out as a metal with its U, which suits insulators: a U favours moments, and an order of charges or orbitals that would open a gap can be missed."]}, "run_times": {"relaxation_and_ground_state": ["The learned potential PET-OMat, first guess at the structure, which DFT may not use (20 atoms): 9 s on 4 vCPUs (AMD EPYC).", "r²SCAN+U single point, 8 runs (20 atoms): from 11 s (3×3×3 k-mesh, spin-polarised, light settings) to 22 s (6×6×6 k-mesh, spin-polarised, light settings) on 4 vCPUs (AMD EPYC), summing to 2.0 min.", "r²SCAN+U single point, 9 runs (spin-polarised): from 12 s (20 atoms, 6×6×6 k-mesh, light settings) to 40 s (40 atoms, 108 k-points, light settings) on 16 vCPUs (AMD EPYC), summing to 3.6 min.", "r²SCAN+U search for the lowest filling of the orbitals, 2 runs (20 atoms, spin-polarised, light settings): 17 s (16 k-points) and 28 s (3×3×3 k-mesh) on 4 vCPUs (AMD EPYC).", "r²SCAN+U relaxation, 2 runs (20 atoms, 6×6×6 k-mesh, spin-polarised, 5 steps): 14 to 22 s each on 16 vCPUs (AMD EPYC).", "r²SCAN+U single point with band energies (20 atoms, 500 k-points, bands at 374 k-points, spin-polarised): 74 s on 16 vCPUs (AMD EPYC).", "Together these used 98 vCPU-minutes."]}}